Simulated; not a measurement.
{"title": "HF breaking the Si–O back bond of (*O)₃Si(CH₃), with H₂O as the proton's relay, on α-cristobalite SiO₂(101) with 4.9 Si–CH₃ per nm²", "sort": "cleavage of a back bond", "process": "chemical etching, by neutral molecules or atoms in a vacuum, with no ions, light or solvent", "equation": "(*O)₃Si(CH₃) + HF(g) + H₂O(g) → (*O)₂SiF(CH₃) + *OH + H₂O(g)", "notation": "A star marks an atom that is bound to the rest of the solid, a dot a dangling bond, and (g) one molecule or atom in the gas.", "surface": "α-cristobalite SiO₂(101) with 4.9 Si–CH₃ per nm².", "molecules": ["HF, hydrogen fluoride", "H₂O, water"], "series": [{"series": "A molecule breaks one of a surface atom's bonds (the etchant: HF; the surface: α-cristobalite SiO₂(101) with 4.9 Si–CH₃ per nm²; the site: 1; the bond: to *O (a back bond); the atom's end groups: (CH₃); the atom's bonds to the solid: 3)", "what_changes": "the proton's relay", "here": "H₂O"}, {"series": "A molecule breaks one of a surface atom's bonds (the etchant: HF; the proton's relay: H₂O; the atom's end groups: (CH₃); the atom's bonds to the solid: 3; the kind of bond: one to the solid)", "what_changes": "the surface and its site", "here": "α-cristobalite SiO₂(101) with 4.9 Si–CH₃ per nm²; site 1; (*O)₃Si(CH₃); bond to *O (a back bond)"}], "method": {"slab": "The slab was cut from the bulk crystal, with two sheets of tetrahedra. Its lowest layers are held at the bulk's places, and their cut bonds are capped with H. Its top was annealed with the learned potential PET-MAD-S 1.6, and r²SCAN+rVV10 then chose among several forms. For this record DFT relaxed all but the 40 held atoms of the slab's 128 (Si₃₂C₈H₃₂O₅₆), in a periodic cell of 12.86 by 12.86 Å at 99° (1.63 nm²) that is 25 Å high. The cell's sides and the held atoms' places were set beforehand, with our DFT code, another plane-wave PAW code.", "dft": "Plane-wave PAW DFT in VASP 6.6.1, with a cutoff of 500 eV, the Γ point alone, Gaussian smearing of 0.01 eV and a dipole correction. Each gas is one molecule in a box, at the same cutoff. The PAW datasets are VASP's C_GW_new, F_GW_new, H_GW, O_GW_new and Si, whose projectors are applied in real space on slabs. Structures were converged on r²SCAN+rVV10's own forces, to 0.03 eV/Å unless a doubt says otherwise, by our optimiser, in which a learned potential only chooses the next point. Each energy is then a single point from a fresh start, with its total moment held at a whole number. Where a closed shell on a slab had orbitals that polarise easily, or a narrow gap, a start with opposed moments was tried too, and a triplet if that won, if the gap was narrow or, in r²SCAN+rVV10, if one atom had filled and empty levels close together. A molecule with a small gap was tried at other total moments. Other methods began from r²SCAN+rVV10's moments, and on a slab kept an open shell's total. The lowest state is given, and that search can miss a lower one. The values in HSE06-D3(BJ), rev-vdW-DF2 and RPBE are such single points on r²SCAN+rVV10's structures, and not those methods' own minima or saddles. RPBE has no dispersion term, so can put a state that dispersion binds, as it does a large adsorbed molecule, far too high. Short launches in RPBE start each run, seed its spins, and print the charges of r²SCAN+rVV10's orbitals, which they then hold still. Their energies and forces, of which VASP can warn, aren't used. HSE06's exact exchange is on VASP's coarser grid (PRECFOCK = Fast), which by an estimate puts about 1% of such cases off by 0.02 to 0.05 eV, or over 10% of a small value.", "search": "Paths were searched with the potential PET-MAD (PET-MAD-S 1.6, learned from r²SCAN without spin), with D3(BJ) added. From 3 choices of reacting atoms it relaxed 179 poses with the bonds half made, tried to climb from 29 of them to saddles, and drove the bonds from 16 other starts, and found 39 paths, repeats included. 8 of the lowest paths were then tried in DFT. The record gives one that runs downhill from the gas if there is one, and otherwise the lowest, preferring those without side reactions. Each saddle has a negative curvature in DFT, and was followed down on both sides. A lower path, or another reaction altogether, may exist. Any barrier between the gas and the path's start wasn't searched for in DFT. Beside those counts, a second search from 40 new starts, with another learned potential, offered DFT two further paths. The lowest product was also sought by a second search, from new starts. Adsorbed forms were then sought again, by 236 relaxations on PET-MAD, this time also keeping those in which a proton passes to a base. DFT relaxed none of the new forms.", "clusters": "A value “on a cluster” is the slab's in HSE06-D3(BJ), plus the named method's less HSE06-D3(BJ)'s on CH11FO4Si2, which is cut from each structure around the reacting atoms, with H on its 5 cut bonds. A gas is its own cluster. Those runs are PySCF's, all-electron and scalar-relativistic (X2C), with density fitting and no counterpoise correction. The functionals are in x2c-TZVPPall with added diffuse functions, and the VV10 and rVV10 terms are evaluated on densities that were converged without them. CCSD(T) is on restricted Hartree–Fock orbitals in x2c-TZVPPall, with a frozen core, and without the empty natural orbitals that MP2 and HSE06 hardly fill. MP2 adds those orbitals and the step to x2c-QZVPPall with diffuse functions, without extrapolating. Whatever the cluster leaves out, such as most of a molecule's binding by dispersion, stays the hybrid's. As a test of the cut, the change from r²SCAN+rVV10 to HSE06-D3(BJ) in the barrier differs by 0.05 eV between cluster and slab, or 4% of that value. In six steps of deposition, ωB97M-V's values on a cluster lay a mean 0.07 eV (6%) from its values on the whole slab in our DFT code, mostly binding more, and 0.19 eV (25%) for one adsorption.", "zero_point_terms": "They are harmonic, from the vibrations of 14 atoms at and around the reacting bonds, with all the others held. DFT's are from central differences of 0.03 Å, which soften the turning of an X–H, so that a free H₂'s or HF's reads up to about 200i cm⁻¹. "}, "known_errors": ["Where 17 saddles from the same search were set against experiments, mostly for small molecules on silicon and metals, r²SCAN+rVV10's energy from the gas was off by 0.38 eV on average (70% of their mean size), and too low in 16. Against seven measured activation energies of eliminations from silanes, halodisilanes and germanes in the gas, r²SCAN+rVV10 with zero-point terms was off by 0.18 eV on average (8%), and missed our mark on the changes between like reactions (0.28 eV off, or about 100% of their mean size). On those molecules ωB97M-V (7%) and CCSD(T) (5%) met our marks. The highest step of one atom's removal didn't predict the measured activation energies of eight whole etches of Si and SiO₂, and missed our mark. Three of those, all by halogens or their atoms, had a stage for which no path to a stable product was found, and the other five were off by 0.8 eV on average (about 80%). These checks, and any counts of repeated searches, are from calculations in our DFT code, another code. The quickest 26 of 28 steps that were searched afresh in both codes had the same sort of outcome, though in one a search found only a part of the path. Their r²SCAN+rVV10 barriers and other energies differed by a mean 0.018 eV (under 2%), and by at most 0.05 eV but for two reaction energies (0.13 and 0.28 eV), whose searches probably found different products. The other 2 weren't compared.", "In a random 44 steps with a whole barrier, a harder search from another seed moved that by a mean 0.04 eV (3%), and lowered no highest saddle by over 0.05 eV, but in two it found only a barrier 0.3 or 0.5 eV (5 or 48%) higher. Of eight with a partial or stray path, it lowered one by 1.05 eV (75% of those barriers' mean). Of 11 with no barrier, it gave a saddle in one. ", "Energies are electronic ones, extrapolated to no smearing, with no zero-point, thermal or entropy terms and no spin–orbit coupling. They hold for this slab and coverage, and the slab's size wasn't varied for this case.", "A lower adsorbed form may still lie nearby. "], "reacting_bonds": {"mechanism_searched": "The reacting Si atom gains F, and the O atom from which it parts gains H. The proton goes by way of H₂O, which takes it and gives up one of its own.", "site_and_mechanism": "by a relay", "bonds_to_form": ["Si81–F129", "O131–H130", "O85–H132"], "bonds_to_break": ["F129–H130", "O131–H132", "Si81–O85"]}, "outcome": "Two saddles were found on the path. The step's largest rise is from the adsorbed complex to the products apart.", "values": [{"quantity": "barrier", "definition": "The energy of saddle 2 less that of the adsorbed complex. It's the path's largest rise from a minimum to a later saddle. The path itself starts 0.07 eV above the latter, and no barrier between those two was calculated. Each method takes its own largest such value, among the sound states that it calculated, so in CCSD(T) on a cluster and ωB97M-V on a cluster it's from the adsorbed complex to saddle 1.", "eV": {"r²SCAN+rVV10": 1.35, "CCSD(T) on a cluster": 1.43, "HSE06-D3(BJ)": 1.39, "rev-vdW-DF2": 1.36, "RPBE": 1.52, "ωB97M-V on a cluster": 1.32}, "agreement": "The slab's 3 methods with dispersion span 0.04 eV, or 3% of r²SCAN+rVV10's value.", "zero_point_term_to_add_eV": {"r²SCAN+rVV10": 0.03}}, {"quantity": "saddle's energy from the gas", "definition": "The energy of saddle 2 less that of the reactants apart. It's negative where the saddle lies below the gas's level. Each method takes its own largest such value, among the sound states that it calculated, so in CCSD(T) on a cluster and ωB97M-V on a cluster it's from the reactants apart to saddle 1.", "eV": {"r²SCAN+rVV10": 0.36, "CCSD(T) on a cluster": 0.66, "HSE06-D3(BJ)": 0.55, "rev-vdW-DF2": 0.49, "RPBE": 1.34, "ωB97M-V on a cluster": 0.5}, "agreement": "The slab's 3 methods with dispersion agree on the sign, and span 0.19 eV, or 53% of r²SCAN+rVV10's value. RPBE, without dispersion, has the same sign as r²SCAN+rVV10.", "zero_point_term_to_add_eV": {"r²SCAN+rVV10": 0.2}}, {"quantity": "reverse barrier", "definition": "The energy of saddle 1 less that of intermediate 1. It's the largest such rise on the way back from the path's end.", "eV": {"r²SCAN+rVV10": 0.09, "CCSD(T) on a cluster": 0.21, "HSE06-D3(BJ)": 0.12, "rev-vdW-DF2": 0.06, "RPBE": 0.09, "ωB97M-V on a cluster": 0.19}, "agreement": "The slab's 3 methods with dispersion span 0.06 eV.", "zero_point_term_to_add_eV": {"r²SCAN+rVV10": -0.1}}, {"quantity": "largest rise", "definition": "Each method's own largest rise from one state to a later one, between the reactants and the products, among the states that it calculated. In r²SCAN+rVV10 it's from the adsorbed complex to the products apart. In r²SCAN+rVV10 its surface after the step lies 0.99 eV above the lowest product found, so a better way to the gas may need up to that much less.", "eV": {"r²SCAN+rVV10": 1.47, "CCSD(T) on a cluster": 1.43, "HSE06-D3(BJ)": 1.46, "rev-vdW-DF2": 1.49, "RPBE": 1.53, "ωB97M-V on a cluster": 1.41}, "agreement": "The slab's 3 methods with dispersion span 0.03 eV, or 2% of r²SCAN+rVV10's value.", "zero_point_term_to_add_eV": {"r²SCAN+rVV10": -0.04}}, {"quantity": "adsorption energy", "definition": "The energy of the adsorbed complex less that of the reactants apart. It's negative where the gas binds, before it reacts. Only places near the reacting sites were searched.", "eV": {"r²SCAN+rVV10": -0.99, "CCSD(T) on a cluster": -0.78, "HSE06-D3(BJ)": -0.84, "rev-vdW-DF2": -0.87, "RPBE": -0.18, "ωB97M-V on a cluster": -0.82}, "agreement": "The slab's 3 methods with dispersion agree on the sign, and span 0.15 eV, or 15% of r²SCAN+rVV10's value. RPBE, without dispersion, has the same sign as r²SCAN+rVV10.", "zero_point_term_to_add_eV": {"r²SCAN+rVV10": 0.17}}, {"quantity": "reaction energy", "definition": "The energy of the products apart less that of the reactants apart. It's negative where the step releases energy. The surface after was relaxed from this path's end, and may not be in its lowest form.", "eV": {"r²SCAN+rVV10": 0.48, "CCSD(T) on a cluster": 0.65, "HSE06-D3(BJ)": 0.62, "rev-vdW-DF2": 0.62, "RPBE": 1.2, "ωB97M-V on a cluster": 0.6}, "agreement": "The slab's 3 methods with dispersion agree on the sign, and span 0.14 eV, or 29% of r²SCAN+rVV10's value. RPBE, without dispersion, has the same sign as r²SCAN+rVV10.", "zero_point_term_to_add_eV": {"r²SCAN+rVV10": 0.13}}, {"quantity": "reaction energy to the lowest product found", "definition": "The same equation's energy, to the lowest product of a separate search over sites and conformers, which a learned potential proposed and DFT relaxed. No path to that product was calculated. This case's series take this value. Its route or site: by a relay. In it O57 is bonded to H132 and Si53; Si81 is bonded to F129, O78, O85 and C113; F129 is bonded to Si81; H132 is bonded to O57.", "eV": {"r²SCAN+rVV10": -0.51, "HSE06-D3(BJ)": -0.35, "rev-vdW-DF2": -0.42, "RPBE": -0.05}, "agreement": "The slab's 3 methods with dispersion agree on the sign, and span 0.16 eV, or 31% of r²SCAN+rVV10's value. RPBE, without dispersion, has the same sign as r²SCAN+rVV10."}, {"quantity": "reaction energy before anything leaves", "definition": "The energy of the path's end less that of the reactants apart.", "eV": {"r²SCAN+rVV10": 0.28, "CCSD(T) on a cluster": 0.51, "HSE06-D3(BJ)": 0.47, "rev-vdW-DF2": 0.48, "RPBE": 1.35, "ωB97M-V on a cluster": 0.44}, "agreement": "The slab's 3 methods with dispersion agree on the sign, and span 0.20 eV, or 71% of r²SCAN+rVV10's value. RPBE, without dispersion, has the same sign as r²SCAN+rVV10.", "zero_point_term_to_add_eV": {"r²SCAN+rVV10": 0.19}}, {"quantity": "desorption energy of what leaves", "definition": "The energy of the products apart less that of the path's end. It includes the surface's relaxation afterwards, and no barrier to it was searched for. In r²SCAN+rVV10 its surface after the step lies 0.99 eV above the lowest product found, so a better way to the gas may need up to that much less.", "eV": {"r²SCAN+rVV10": 0.2, "CCSD(T) on a cluster": 0.14, "HSE06-D3(BJ)": 0.14, "rev-vdW-DF2": 0.14, "RPBE": -0.15, "ωB97M-V on a cluster": 0.16}, "agreement": "The slab's 3 methods with dispersion agree on the sign, and span 0.06 eV, or 30% of r²SCAN+rVV10's value. RPBE, without dispersion, has the opposite sign to r²SCAN+rVV10.", "zero_point_term_to_add_eV": {"r²SCAN+rVV10": -0.07}}], "rate_constants": {"about": "log₁₀ of rates in s⁻¹ over one saddle at one site, by harmonic transition-state theory. Each takes its method's energies, and r²SCAN+rVV10's quantum vibrations of the atoms that the zero-point terms cover, with those under 50 cm⁻¹ raised to that. The spread is that of the methods with dispersion. It isn't the whole error, since tunnelling, other paths, anharmonic motion and the other atoms' entropy are left out. None is given where a barrier is too low for the theory, or from a molecule that the method binds by under 3kT. They haven't been checked against measurements, and aren't rates of growth or etching.", "tables": [{"of": "Backwards from intermediate 1 over saddle 1. The molecule can desorb instead, so this doesn't rank gases by how readily they react.", "rates": [{"celsius": 25, "log10_per_second": {"r²SCAN+rVV10": null, "CCSD(T) on a cluster": 10.5, "HSE06-D3(BJ)": null, "rev-vdW-DF2": null, "RPBE": null, "ωB97M-V on a cluster": 10.9}}, {"celsius": 250, "log10_per_second": {"r²SCAN+rVV10": null, "CCSD(T) on a cluster": null, "HSE06-D3(BJ)": null, "rev-vdW-DF2": null, "RPBE": null, "ωB97M-V on a cluster": 11.5}}]}]}, "states": {"about": "All of these are r²SCAN+rVV10's, unless a key names another method. An atom's number is its place in the cell, and a bonded neighbour is any atom within about 1.3 times the sum of the covalent radii, which at a saddle can be a mere contact. Energies count from the surface before the step, with any arriving gas far away. An imaginary wavenumber is from DFT's curvature along a direction that the optimiser's model gave, so its size is roughly a lower limit. Stiff vibrations are the harmonic ones above 1300 cm⁻¹, of the atoms around the reacting bonds alone. A slab's gap and edges are those of the whole thin slab at its k-points, surface states and underside included, so they aren't the material's own. Where a molecule has no bound empty level, its LUMO is a state of its box. The dipole is the whole cell's, and is positive where its positive end is on top. Bader's charges are from VASP's smooth valence density, in basins that critic2 found, and in tests lay up to 0.23 e from those of our DFT code (about 6% of Si's, and 10% of H's). ", "in_order": [{"state": "the surface before the step", "is": "a minimum", "lengths_Å": {"Si81–O85": 1.62}, "stiff_vibrations_per_cm": [1442, 1443, 3029, 3106, 3125], "bonded_neighbours_Å": {"Si81": "O85 1.62, O57 1.63, O78 1.63, C113 1.84", "O85": "Si61 1.61, Si81 1.62"}, "bader_charges_e": {"Si81": 3.14, "O85": -1.63}, "gap_eV": {"r²SCAN+rVV10": 6.68, "HSE06-D3(BJ)": 7.36}, "band_edges_from_the_vacuum_eV": {"r²SCAN+rVV10": {"highest_filled": -7.32, "lowest_empty": -0.65}, "HSE06-D3(BJ)": {"highest_filled": -8.14, "lowest_empty": -0.78}}, "dipole_e_Å": 0.76, "angles_deg": {"Si81–O85–Si61": 140}}, {"state": "the first arriving gas", "is": "a molecule of HF", "lengths_Å": {"F129–H130": 0.92}, "stiff_vibrations_per_cm": [4055], "bonded_neighbours_Å": {"F129": "H130 0.92", "H130": "F129 0.92"}, "bader_charges_e": {"F129": -0.77, "H130": 0.77}, "homo_lumo_gap_eV": {"r²SCAN+rVV10": 9.72, "HSE06-D3(BJ)": 10.73}}, {"state": "the second arriving gas", "is": "a molecule of H₂O", "lengths_Å": {"O131–H132": 0.96}, "stiff_vibrations_per_cm": [1629, 3778, 3882], "bonded_neighbours_Å": {"O131": "H132 0.96, H133 0.96", "H132": "O131 0.96"}, "bader_charges_e": {"O131": -1.25, "H132": 0.62}, "homo_lumo_gap_eV": {"r²SCAN+rVV10": 7.19, "HSE06-D3(BJ)": 7.95}}, {"state": "the adsorbed complex", "is": "a minimum off the path, the lowest that was found with the gas whole, which may lie at another site", "energy_eV": -0.99, "lengths_Å": {"O131–H130": 1.62, "F129–H130": 0.95, "O131–H132": 0.97, "H132–O85": 2.08, "H133–O87": 2.31}, "bonded_neighbours_Å": {"O85": "Si61 1.62, Si81 1.63", "O87": "Si63 1.62, Si83 1.64", "F129": "H130 0.95", "H130": "F129 0.95", "O131": "H133 0.97, H132 0.97", "H132": "O131 0.97", "H133": "O131 0.97"}, "bader_charges_e": {"O85": -1.62, "O87": -1.63, "F129": -0.82, "H130": 0.77, "O131": -1.3, "H132": 0.67, "H133": 0.65, "sum over the atoms from the gas": -0.03}, "gap_eV": {"r²SCAN+rVV10": 6.76, "HSE06-D3(BJ)": 7.54}, "dipole_e_Å": 0.36}, {"state": "the path's start", "is": "a minimum", "energy_eV": -0.92, "lengths_Å": {"Si81–F129": 4.04, "O131–H130": 1.58, "O85–H132": 1.8, "F129–H130": 0.96, "O131–H132": 0.98, "Si81–O85": 1.64}}, {"state": "saddle 1", "is": "a saddle", "energy_eV": 0.22, "lengths_Å": {"Si81–F129": 1.93, "O131–H130": 1.06, "O85–H132": 1.19, "F129–H130": 1.36, "O131–H132": 1.23, "Si81–O85": 1.75}, "angles_deg": {"H130–F129–Si81": 112, "O85–Si81–F129": 82, "F129–H130–O131": 152, "H132–O131–H130": 85, "O131–H132–O85": 164, "Si81–O85–H132": 111}, "imaginary_wavenumber_per_cm": 528, "bonded_neighbours_Å": {"Si81": "O78 1.63, O57 1.70, O85 1.75, C113 1.86, F129 1.93", "O85": "H132 1.19, Si61 1.67, Si81 1.75", "F129": "Si81 1.93", "H130": "O131 1.06", "O131": "H133 0.96, H130 1.06, H132 1.23", "H132": "O85 1.19, O131 1.23"}, "bader_charges_e": {"Si81": 3.14, "O85": -1.56, "F129": -0.83, "H130": 0.7, "O131": -1.28, "H132": 0.66}, "gap_eV": {"r²SCAN+rVV10": 6.01, "HSE06-D3(BJ)": 6.62}, "dipole_e_Å": 0.89}, {"state": "intermediate 1", "is": "a minimum", "energy_eV": 0.13, "lengths_Å": {"Si81–F129": 1.76, "O131–H130": 0.98, "O85–H132": 1.02, "F129–H130": 1.69, "O131–H132": 1.56, "Si81–O85": 1.83}, "bonded_neighbours_Å": {"Si81": "O78 1.63, O57 1.71, O85 1.83, F129 1.76, C113 1.86", "O85": "H132 1.02, Si61 1.69, Si81 1.83", "F129": "Si81 1.76", "H130": "O131 0.98", "O131": "H133 0.96, H130 0.98", "H132": "O85 1.02"}, "bader_charges_e": {"Si81": 3.15, "O85": -1.56, "F129": -0.87, "H130": 0.7, "O131": -1.29, "H132": 0.7}, "gap_eV": {"r²SCAN+rVV10": 5.87, "HSE06-D3(BJ)": 6.49}, "dipole_e_Å": 0.86}, {"state": "saddle 2", "is": "a saddle", "energy_eV": 0.36, "lengths_Å": {"Si81–F129": 1.65, "O131–H130": 0.97, "O85–H132": 0.98, "F129–H130": 1.92, "O131–H132": 1.79, "Si81–O85": 2.39}, "angles_deg": {"H130–F129–Si81": 151, "O85–Si81–F129": 69, "F129–H130–O131": 132, "H132–O131–H130": 85, "O131–H132–O85": 175, "Si81–O85–H132": 106}, "bonded_neighbours_Å": {"Si81": "O78 1.62, O57 1.64, F129 1.65, C113 1.85", "O85": "H132 0.98, Si61 1.63", "F129": "Si81 1.65", "H130": "O131 0.97", "O131": "H133 0.96, H130 0.97", "H132": "O85 0.98"}, "bader_charges_e": {"Si81": 3.13, "O85": -1.51, "F129": -0.86, "H130": 0.69, "O131": -1.31, "H132": 0.7}, "gap_eV": {"r²SCAN+rVV10": 6.21, "HSE06-D3(BJ)": 6.84}, "dipole_e_Å": 0.9}, {"state": "the path's end", "is": "a minimum", "energy_eV": 0.28, "lengths_Å": {"Si81–F129": 1.61, "O131–H130": 0.97, "O85–H132": 0.97, "F129–H130": 1.95, "O131–H132": 1.88, "Si81–O85": 3.01}, "bonded_neighbours_Å": {"Si81": "F129 1.61, O57 1.61, O78 1.61, C113 1.84", "O85": "H132 0.97, Si61 1.61", "F129": "Si81 1.61", "H130": "O131 0.97", "O131": "H133 0.96, H130 0.97", "H132": "O85 0.97"}, "bader_charges_e": {"Si81": 3.13, "O85": -1.5, "F129": -0.86, "H130": 0.69, "O131": -1.28, "H132": 0.69}, "gap_eV": {"r²SCAN+rVV10": 6.22, "HSE06-D3(BJ)": 6.95}, "dipole_e_Å": 0.96}, {"state": "the surface after the step", "is": "a minimum", "lengths_Å": {"Si81–F129": 1.62, "O85–H132": 0.96, "Si81–O85": 3.3}, "stiff_vibrations_per_cm": [1441, 1452, 3037, 3110, 3160, 3753], "bonded_neighbours_Å": {"Si81": "O78 1.60, O57 1.61, F129 1.62, C113 1.83", "O85": "H132 0.96, Si61 1.62", "F129": "Si81 1.62", "H132": "O85 0.96"}, "bader_charges_e": {"Si81": 3.13, "O85": -1.48, "F129": -0.85, "H132": 0.68}, "gap_eV": {"r²SCAN+rVV10": 6.57, "HSE06-D3(BJ)": 7.27}, "band_edges_from_the_vacuum_eV": {"r²SCAN+rVV10": {"highest_filled": -7.22, "lowest_empty": -0.65}, "HSE06-D3(BJ)": {"highest_filled": -8.0, "lowest_empty": -0.73}}, "dipole_e_Å": 0.75}, {"state": "the leaving gas", "is": "a molecule of H₂O", "lengths_Å": {"O131–H130": 0.96}, "stiff_vibrations_per_cm": [1636, 3782, 3885], "bonded_neighbours_Å": {"H130": "O131 0.96", "O131": "H130 0.96, H133 0.96"}, "bader_charges_e": {"H130": 0.62, "O131": -1.24}, "homo_lumo_gap_eV": {"r²SCAN+rVV10": 7.2, "HSE06-D3(BJ)": 7.96}}]}, "structures": {"about": "Positions in Å of the reacting groups and the atoms that hold them, with the vacuum along +z. The minima and saddles are r²SCAN+rVV10's. The slab is periodic in its plane, so two bonded atoms may be printed a cell apart.", "the path's start": "O57 5.42 11.08 11.74; Si61 7.50 13.99 11.79; O78 3.92 13.12 12.39; Si81 5.21 12.25 12.84; O85 6.53 13.23 12.87; C113 5.01 11.57 14.54; F129 4.58 14.73 15.97; H130 5.52 14.56 15.81; O131 7.01 14.24 15.41; H132 6.93 13.82 14.53; H133 7.42 13.58 15.98", "saddle 1": "O57 5.56 11.33 11.73; Si61 7.57 13.98 11.75; O78 3.94 13.12 12.38; Si81 5.19 12.33 13.05; O85 6.71 13.20 12.94; C113 5.07 10.98 14.32; F129 4.89 13.55 14.52; H130 6.05 13.86 15.16; O131 7.10 13.99 15.17; H132 7.06 13.58 14.02; H133 7.49 13.33 15.76", "saddle 2": "O57 5.62 11.28 11.87; Si61 7.68 14.03 11.69; O78 3.83 13.01 12.49; Si81 4.89 11.98 13.17; O85 6.87 13.28 12.89; C113 4.34 10.50 14.14; F129 5.25 12.82 14.53; H130 6.50 13.77 15.65; O131 7.30 14.27 15.44; H132 7.08 13.65 13.77; H133 8.01 13.85 15.94", "the path's end": "O57 5.59 11.24 11.90; Si61 7.90 14.04 11.63; O78 3.70 12.87 12.50; Si81 4.76 11.85 13.15; O85 7.50 13.08 12.86; C113 4.22 10.50 14.28; F129 5.46 12.79 14.26; H130 6.53 13.79 15.55; O131 7.34 14.29 15.44; H132 7.45 13.51 13.72; H133 7.97 13.91 16.05"}, "run_times": ["search for the lowest product with the learned potential PET-MAD and D3(BJ), 2 runs (130 to 133 atoms): 651 to 751 s each on 16 vCPUs (AMD EPYC).", "search for the step's paths with the learned potential PET-MAD and D3(BJ) (133 atoms): 6,540 s on 16 vCPUs (AMD EPYC).", "starts for a second search with the learned potential PET-MAD and D3(BJ) (133 atoms): 503 s on 8 vCPUs (AMD EPYC).", "searches for saddles and their ends with a learned potential, and not DFT (133 atoms): 156 s on one shared H100.", "single points on a second search's paths with the learned potential PET-MAD and D3(BJ) (133 atoms): 272 s on 4 vCPUs (AMD EPYC).", "first guesses at the step's saddles with the learned potential PET-MAD and D3(BJ) (130 atoms): 521 s on 16 vCPUs (AMD EPYC).", "relaxations with a learned potential, and not DFT (130 atoms): 53 s on one shared H100.", "checks of the proposed structures with the learned potential PET-MAD and D3(BJ) (130 atoms): 30 s on 8 vCPUs (AMD EPYC).", "search for adsorbed complexes with the learned potential PET-MAD and D3(BJ), 2 runs (133 atoms): 530 to 602 s each on 16 vCPUs (AMD EPYC, Intel Xeon).", "single points of a molecule or a capped cluster in HSE06-D3(BJ), ωB97M-V, r²SCAN+rVV10, in a triple-zeta basis, in PySCF, 10 runs (2 to 19 atoms): 8 to 151 s each on 8 vCPUs (AMD EPYC, Intel Xeon).", "CCSD(T) of a molecule or a capped cluster in a triple-zeta basis, with MP2 in a quadruple-zeta one, in PySCF, 4 runs (2 to 14 atoms): 6 to 143 s each on 8 vCPUs (AMD EPYC, Intel Xeon).", "CCSD(T) of a molecule or a capped cluster in a triple-zeta basis, with MP2 in a quadruple-zeta one, in PySCF, 6 runs (16 to 19 atoms): 153 to 607 s each on 16 vCPUs (AMD EPYC, Intel Xeon)."]}